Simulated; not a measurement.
{"formula": "BaCo(PO4)2", "space_group": "C2/m", "property": "vacancy", "of": {"defect": "Co vacancy", "charge": 0}, "method": {"name": "r²SCAN+U (U = 2.3 eV on Co) supercell, relaxed in a fixed cell", "program": "dft", "known_error": ""}, "notes": ["It is in an antiferromagnetic supercell of 120 atoms that repeats every 11.3 Å.", "With a U, the energy of elemental Co has a shift that is fitted to measured formation enthalpies.", "In the compound the chemical potential of Co is at most its element's, and wherever it is lower, the vacancy costs less by as much.", "Only the neutral defect was calculated, though in a crystal with a gap a charged one may cost less.", "The remaining notes are on the crystal's structure and ground state.", "In our tests on oxides, the gap in r²SCAN with a U missed measured ones by 0.5 eV on average, and was about as often too wide as too narrow.", "r²SCAN+U can choose the wrong magnetic order, or give one to a crystal that really has none."], "values": {"formation_energy_with_its_atom_put_in_its_element_eV": 8.25, "element_as": "Co's fitted energy", "change_of_net_moment_muB": 3.0}, "structure": {"cell": {"a": 7.797, "b": 5.1, "c": 7.704, "beta": 95.92}, "sites": [["Ba", "2a", 0, 0, 0], ["Co", "2c", 0, 0, 0.5], ["P", "4i", 0.3744, 0, 0.6925], ["O", "4i", 0.2332, 0, 0.5372], ["O", "4i", 0.3188, 0, 0.8754], ["O", "8j", 0.0123, 0.2519, 0.3223]], "relaxed_in": "r²SCAN+U (U = 2.3 eV on Co)", "starting_structure": "a guess, made by putting other elements into a structure that a learned potential had relaxed, and scaling its cell"}, "ground_state": {"method": "r²SCAN+U", "program": "dft", "energy_above_hull_meV_per_atom": 79, "magnetic_order": "antiferromagnetic"}, "notes_on_the_results": {"notes": ["Relaxing moves the nearest atoms: 6 O by between 0.29 Å inwards and 0.34 Å outwards. The distances that shorten by 0.4 Å or more, to under 3.6 Å, are 1 O–O from 2.76 to 1.46 Å, 2 O–P from 3.39 to 2.56 Å, 2 O–O from 3.13 to 2.63 Å and 2 O–O from 3.75 to 3.23 Å.", "The crystal's gap in r²SCAN+U is 0.83 eV, and the vacancy leaves 1.0 empty states in it, about 0.5 eV above the valence band. Its filled levels lie up to about 0.2 eV above the valence band.", "If Co's charge in the crystal is +4, as was assumed, its vacancy leaves four holes. A U can hold them on single atoms, so relaxations were started with them on chosen atoms, and with none chosen. In the lowest, no single atom with a U takes up much of them. Every start ended in that state. No start put a lone hole on a single anion. Other placements may be lower.", "A learned potential (PET-OMat) gave DFT its first guess. It also pushed the atoms around this vacancy to look for other minima, and the lowest that it reached in that way led DFT to the form that counts. Such a search can miss a still lower one. Two further starting structures for DFT had a new bond between two of the vacancy's anions. Those gave no clearly lower form. Also relaxed: the same site from its first guess, 0.55 eV higher (its largest move is O's 0.42 Å); the same site from a starting structure with bonded anions, 0.67 eV higher (its largest move is O's 0.38 Å); the same site from a starting structure with bonded anions, 0.74 eV higher (its largest move is O's 1.18 Å and its shortest new contact is O–O at 1.48 Å)."]}, "run_times": {"this_property": ["The learned potential PET-OMat, relaxations of a supercell with a vacancy (119 atoms, 1 defect position): 2.9 min on 16 vCPUs (Intel Xeon).", "r²SCAN+U relaxation in a fixed cell, 13 runs (8 k-points, spin-polarised): from 5.7 min (119 atoms, 14 steps) to 23 min (119 atoms, 17 steps) on 16 vCPUs (Intel Xeon), summing to 3.0 h.", "r²SCAN+U single point, 3 runs (spin-polarised): from 15 s (24 atoms, 40 k-points) to 11 min (119 atoms, 36 k-points) on 16 vCPUs (Intel Xeon), summing to 13 min.", "Together these used 53 vCPU-hours.", "Its runs, timed or not, include those on the perfect crystal, but not any shared ones behind its element's energy."]}}